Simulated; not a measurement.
{"fragment": "H", "formula": "H", "covered_by": "F*, 9 in the cell, or 5.7 a nm²", "face": "PtSi(011)", "about": "Part of a network of reactions for the thermal atomic layer deposition of PtSi on itself. The slab was cut from the crystal at rev-vdW-DF2's lattice (a = 5.657, b = 3.626, c = 5.967 Å), and is 8.2 Å thick, with its lowest 50% of atoms held and Si outermost. In rev-vdW-DF2 it had the lowest surface energy of 37 endings of 9 low-index faces that aren't polar, each in its smallest cell, at chemical potentials midway between those of the film's equilibria with its two neighbouring solids. In rev-vdW-DF2's tests of this slab with Cl, CO and an adatom, a finer k-mesh than the energies' moved an energy of adsorption by up to 0.02 eV (1.4%), and more held layers by 0.11 eV (9.7%), where the percentages are of those energies' mean size.", "method": "Plane-wave PAW DFT in our DFT code. rev-vdW-DF2 made the structures and vibrations, from starts that learned potentials proposed, and r²SCAN+rVV10, optB88-vdW and RPBE are single points on those structures. optB88-vdW is close kin to rev-vdW-DF2, so their agreement shows little. RPBE has no dispersion, so it binds large fragments too weakly, to the slab and to each other. A star marks what is adsorbed. Energies are electronic, with no zero-point energy unless they say so. PET-MAD ran with D3 dispersion. The slab is Pt48Si48, with its lowest 48 atoms held, in a cell of 1.58 nm² by 22.5 Å, with a dipole correction. Its k-mesh is 2×2 shifted for structures and 2×2 shifted for energies, which are extrapolated from a Gaussian smearing of 0.2 eV. Each energy had a search for lower electronic states. rev-vdW-DF2's also tested for a magnet, and the other methods have spin only where it found one. In a bond or a structure the slab's atoms are marked (s) and the layer's (l), and z is from the slab's highest atom under the layer alone. Atoms count as bonded within 1.22 times the sum of their covalent radii plus 0.1 Å, and hollows of different stacking aren't told apart. Wavenumbers are with the slab held still, so by the reduced mass the stretch of a bond to one of its atoms is too low, by up to about half where that atom is much the lighter. The layer is held still too, so the stretch of a heavy atom's bond to one of its light atoms can be several times too low. The layer's copies are spectators, and whatever the equation names is added to them. Every structure has that same count, which stay whole on the slab but are arranged anew, and its energy is taken against the layer alone, as its own search arranged it, which needn't be the lowest way. What is added can squeeze the spectators into the rest of a small cell, which can cost more than on a wide face at this coverage. Only a metal atom that is added, bare or in a complex, may bond to spectators, and not if one of its ligands is their like. Any other bond to one counts as another species, and so as another step. Whether such a layer would form, or last at a process's temperature, isn't tested here.", "the_layer_alone_in_rev-vdW-DF2": {"copies_by_their_bonds": {"F to 1 Si": 9}, "it_rebuilds_the_face": "It moves atoms of the slab by up to about 0.8 Å."}, "known_errors": ["Against 9 binding energies of H, O and small molecules on Ru, Rh and Ir, derived from measurements, the mean absolute error was 0.33 eV (29% of the mean size) in rev-vdW-DF2, 0.49 (43%) in r²SCAN+rVV10, 0.33 (29%) in optB88-vdW and 0.29 (25%) in RPBE. In rev-vdW-DF2, all of them were too strong. RPBE's error is mostly that of NH₃ and two alkanes, which it binds too weakly or not at all. In rev-vdW-DF2, 7 differences between them of over 0.2 eV (0.61 on average) were 25% off, and 100% had the right sign. So rev-vdW-DF2 missed our pass mark (0.2 eV and 25%, with differences under 50% off and 85% right in sign). Trends between faces are barely tested. No measured case had a halogen, a precursor or a large ligand, or was on Mo or a compound.", "That check is of clean faces. Among spectators only two values were checked, water's binding among O on Ru and CO's barrier to burning among O on Rh (with 0.44 of a layer, against the measured 0.5), and the mean absolute error was 0.18 eV (20% of the mean size) in rev-vdW-DF2, 0.33 (37%) in r²SCAN+rVV10, 0.18 (21%) in optB88-vdW and 0.27 (30%) in RPBE. These are too few for a pass.", "A lower arrangement may exist. A fragment that is no step's reactant has seldom had such a start.", "Of 161 random states and tops on covered faces, a search twice as long from another seed found one lower by over 0.1 eV for 29 (18%), by 1.12 eV at most, and only a higher one for 25. It found one for 1 of the 2 that had none.", "In 14 random cases with no spin in the narrower cells, VASP's r²SCAN+rVV10 gave the saddles' heights over their two ends within 0.008 eV of this program's on average (1.0% of their mean size), and 0.04 eV at worst."], "search": "The learned potential PET-MAD relaxed 116 starts, and then 96 changes to the lowest. Some were set aside, as one of the slab's atoms left its site (26 starts); it bonded to a spectator (3 starts); a spectator rose out of contact with the slab (1 start). Another learned potential relaxed the lowest again. DFT relaxed 4 of the proposed structures.", "reaction": "0.5 H2(g) → H*", "its_energy_eV": {"covered": {"r²SCAN+rVV10": 0.01, "optB88-vdW": 0.09, "RPBE": 0.2, "signs": "too near zero to tell"}, "clean": {"rev-vdW-DF2": -0.64, "r²SCAN+rVV10": -0.82, "optB88-vdW": -0.64, "RPBE": -0.59}}, "rise_from_the_clean_face_eV": {"r²SCAN+rVV10": 0.83, "optB88-vdW": 0.73, "RPBE": 0.8, "signs": "agree"}, "in_rev-vdW-DF2": {"bonded": "H to 1 Pt", "bonded_on_the_clean_face": "H to 1 Si", "bonds_to_the_slab_Å": {"H1–Pt(s)": [1.62]}, "bader_charge_e": -0.04, "work_function_eV": {"the_layer_alone": 6.22, "with_it": 6.21}, "wavenumbers_cm-1": "479 534 1982", "to_the_nearest_spectators_Å": ["H1–F(l) 2.92", "H1–F(l) 2.97", "H1–F(l) 3.36"], "structure_Å": "H1 0.00 0.00 0.36; Pt(s) -0.30 0.49 -1.16; F(l) -2.79 0.26 1.17; F(l) 0.04 2.83 1.23; F(l) 1.92 -2.65 1.10"}, "notes_on_the_results": {"doubts": ["H*, with the layer, moves an atom of the slab by about 1.76 Å, so it doesn't simply lie on the face as that was cut.", "In rev-vdW-DF2 1 of 4 starts of H* didn't stay as they were. The lowest of those moved an atom of the surface by 1.9 Å, 0.40 eV above the given state."]}, "run_times": ["a search for a fragment's layers with the learned potential PET-MAD (120 atoms): 4,439 s on 16 vCPUs (AMD EPYC).", "anneals by molecular dynamics, and relaxations with a learned potential, and not DFT (105 atoms): 103 s on one shared H100.", "relaxations with a learned potential, and not DFT, 2 runs (105 to 106 atoms): 1 s each on one shared H100.", "rev-vdW-DF2 relaxation of a slab in our DFT code, 7 runs (105 to 106 atoms): 52 to 250 s each on 16 vCPUs (AMD EPYC, Intel Xeon).", "rev-vdW-DF2 single point on a slab in our DFT code, with a search for lower electronic states, 6 runs (105 to 106 atoms): 26 to 872 s each on 16 vCPUs (AMD EPYC, Intel Xeon).", "a search for a fragment's poses with the learned potential PET-MAD (97 atoms): 71 s on 16 vCPUs (AMD EPYC).", "a search for a fragment's poses among spectators with the learned potential PET-MAD (106 atoms): 631 s on 16 vCPUs (AMD EPYC).", "r²SCAN+rVV10 single point on a slab in our DFT code, with a search for lower electronic states, 3 runs (105 to 106 atoms): 110 to 382 s each on 16 vCPUs (AMD EPYC, Intel Xeon).", "optB88-vdW single point on a slab in our DFT code, with a search for lower electronic states, 3 runs (105 to 106 atoms): 62 to 220 s each on 16 vCPUs (Intel Xeon).", "RPBE single point on a slab in our DFT code, with a search for lower electronic states, 3 runs (105 to 106 atoms): 20 to 31 s each on 16 vCPUs (AMD EPYC).", "rev-vdW-DF2 force constants of an adsorbate by finite differences in our DFT code (106 atoms): 81 s on 16 vCPUs (AMD EPYC)."]}